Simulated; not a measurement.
{"material": "amorphous AlN on Si", "family": "amorphous insulators on silicon, germanium and other cubic channels", "design": {"channel": "Si", "host": "Al", "guest": null, "share": 0.2, "nitrogen": 1}, "what": "one periodic stack of amorphous AlN and Si(001), with two interfaces", "formula": "Al83N93OSi88", "method": "A stack is periodic, with two abrupt interfaces on Si(001), and has no native oxide, interlayer, hydrogen or fixed charge. The insulator has just enough extra anions to take the electrons of the faces' cut bonds. The insulator was melted and quenched between the faces by the learned potential PET-MAD, with every mass set to 25 u, under restraints that keep the channel whole, its back bonds free of anions, the anions apart and the film unpolarised. Then r²SCAN relaxed it for up to about eight steps at one k-point, with the channel's inner planes held, and lined up the two sides by the potentials at their atoms. The insulator's edges are medians over 6 cells of the glass alone, which PET-MAD quenched and r²SCAN relaxed. They are from PBE0 with 1/ε∞ of exact exchange, in one snapshot of PET-MAD's zero-point and 300 K vibrations. The channel's edges are HSE06's at r²SCAN's lattice, with the valence edge raised as spin–orbit coupling raises r²SCAN's. The code is our DFT code, but for the channel's lattice and spin–orbit shift and the glass's ε∞, which are VASP's.", "check_against_measurements": {"summary": "This method failed its check, against internal photoemission from one group on 12 channels and photoemission from seven groups on silicon. Between channels, a change in the insulator's conduction edge over the channel's valence edge was 0.68 eV off (root mean square), where 0.5 was allowed and predicting no change gives 0.70. A change of insulator was 0.69 eV off for electrons, against 0.64, and 0.87 for holes, against 0.92. Without silica, both were about twice as far off as predicting no change. Against internal photoemission, the conduction edges of insulators other than silica lay 0.5 eV too low on silicon, on average, and 0.5 eV too high on germanium. Barriers for holes were 0.7 eV too high on average, and Al₂O₃'s and HfO₂'s on silicon 0.9 to 2.3 eV too high. Nine of the alloy channels weren't compared, SiGe among them. The channel's gap, which the barrier for electrons subtracts, is unchecked, as are the density, the permittivity and the bonds.", "properties": {}}, "caveats": ["The potential feels no long-range field, and it sets where the ions near the interface end up, and so the interface's dipole. Melting eight pairs again in r²SCAN moved their mean barriers by up to 0.7 eV, and the standard errors leave that out.", "A stack has a gap if r²SCAN gives it over 0.3 eV at its one k-point. The others are averaged in, and the mean is unsound if they are the majority.", "By our own rule, a cell is partly crystallised if its cations' strongest Bragg peak is over half a perfect crystal's. Glassy ones have 0.15 to 0.4 of it, and some lie between.", "The hybrid's gaps of these glasses can miss those of real films by about 2 eV either way. Silica's is 9.9 eV against a measured 8.9 (Afanas'ev and Stesmans, 2000)."], "why_null": "On silicon, melts by this potential put the conduction edges of Al₂O₃, AlN and ZrO₂ 0.9 to 1.7 eV below those from internal photoemission, so such melts' barriers are left null where the cations are mostly Al or mostly Zr.", "against_photoemission": "In this design's mean, the insulator's conduction edge over the channel's valence edge is 1.86 eV below one group's measured value, and the barrier for holes is 0.30 eV below what follows from that group's gap of the insulator.", "this_stack": {"electron_barrier_ev": null, "hole_barrier_ev": null, "r2scan_gap_at_one_k_point_ev": 0.077}, "mean_of_all_stacks": {"electron_barrier_ev": null, "hole_barrier_ev": null, "percent_with_a_gap": 50.0}, "partly_crystallised": false, "strongest_bragg_peak_of_the_cations": 0.197, "mean_atom_of_the_channel_faces": {"bonds_to_insulator_anions": 1.875, "bonds_to_insulator_cations": 0.5, "bonds_along_the_face": 0.0, "share_with_under_four_bonds": 0.062}, "largest_force_left_ev_angstrom": 0.043, "quench_ps": 13.8, "structure_from_learned_potential": {"lattice_angstrom": [[10.88, 0.0, 0.0], [0.0, 10.88, 0.0], [0.0, 0.0, 33.327]], "sites_fractional": [["Si", 0.982, 0.0257, 0.4089], ["Si", 0.2735, 0.2853, 0.4111], ["Si", 0.0303, 0.5037, 0.4125], ["Si", 0.2094, 0.7463, 0.411], ["Si", 0.5078, 0.0399, 0.4105], ["Si", 0.7084, 0.2346, 0.3952], ["Si", 0.4844, 0.5, 0.4107], ["Si", 0.7826, 0.8017, 0.4124], ["Si", 0.1315, 0.3807, 0.3665], ["Si", 0.3692, 0.1364, 0.3682], ["Si", 0.1155, 0.8925, 0.3691], ["Si", 0.3716, 0.644, 0.3715], ["Si", 0.6183, 0.3992, 0.3652], ["Si", 0.8741, 0.144, 0.3635], ["Si", 0.6207, 0.8842, 0.3722], ["Si", 0.881, 0.6318, 0.374], ["Si", 0.0069, 0.2598, 0.3251], ["Si", 0.251, 0.0033, 0.3277], ["Si", 0.9998, 0.7533, 0.3285], ["Si", 0.2574, 0.5088, 0.3277], ["Si", 0.5006, 0.2537, 0.3266], ["Si", 0.7484, 0.0013, 0.3276], ["Si", 0.5022, 0.7564, 0.3289], ["Si", 0.7594, 0.5122, 0.3278], ["Si", 0.125, 0.125, 0.2856], ["Si", 0.375, 0.375, 0.2856], ["Si", 0.125, 0.625, 0.2856], ["Si", 0.375, 0.875, 0.2856], ["Si", 0.625, 0.125, 0.2856], ["Si", 0.875, 0.375, 0.2856], ["Si", 0.625, 0.625, 0.2856], ["Si", 0.875, 0.875, 0.2856], ["Si", 0.0, 0.0, 0.2448], ["Si", 0.25, 0.25, 0.2448], ["Si", 0.0, 0.5, 0.2448], ["Si", 0.25, 0.75, 0.2448], ["Si", 0.5, 0.0, 0.2448], ["Si", 0.75, 0.25, 0.2448], ["Si", 0.5, 0.5, 0.2448], ["Si", 0.75, 0.75, 0.2448], ["Si", 0.125, 0.375, 0.204], ["Si", 0.375, 0.125, 0.204], ["Si", 0.125, 0.875, 0.204], ["Si", 0.375, 0.625, 0.204], ["Si", 0.625, 0.375, 0.204], ["Si", 0.875, 0.125, 0.204], ["Si", 0.625, 0.875, 0.204], ["Si", 0.875, 0.625, 0.204], ["Si", 0.0, 0.25, 0.1632], ["Si", 0.25, 0.0, 0.1632], ["Si", 0.0, 0.75, 0.1632], ["Si", 0.25, 0.5, 0.1632], ["Si", 0.5, 0.25, 0.1632], ["Si", 0.75, 0.0, 0.1632], ["Si", 0.5, 0.75, 0.1632], ["Si", 0.75, 0.5, 0.1632], ["Si", 0.125, 0.125, 0.1224], ["Si", 0.375, 0.375, 0.1224], ["Si", 0.125, 0.625, 0.1224], ["Si", 0.375, 0.875, 0.1224], ["Si", 0.625, 0.125, 0.1224], ["Si", 0.875, 0.375, 0.1224], ["Si", 0.625, 0.625, 0.1224], ["Si", 0.875, 0.875, 0.1224], ["Si", 0.0003, 0.0007, 0.0825], ["Si", 0.2587, 0.2495, 0.0783], ["Si", 0.0022, 0.4962, 0.0798], ["Si", 0.2539, 0.7473, 0.0829], ["Si", 0.5027, 0.9965, 0.0811], ["Si", 0.753, 0.2465, 0.0797], ["Si", 0.4942, 0.4994, 0.0819], ["Si", 0.7432, 0.7612, 0.081], ["Si", 0.1315, 0.3722, 0.0358], ["Si", 0.3954, 0.1233, 0.0377], ["Si", 0.1362, 0.8814, 0.0456], ["Si", 0.3709, 0.6234, 0.0399], ["Si", 0.6134, 0.3688, 0.0425], ["Si", 0.887, 0.1228, 0.0382], ["Si", 0.6204, 0.8827, 0.0348], ["Si", 0.8737, 0.6363, 0.0445], ["Si", 0.0512, 0.2084, 0.9936], ["Si", 0.2587, 0.9993, 0.0001], ["Si", 0.0124, 0.757, 0.0059], ["Si", 0.217, 0.5388, 0.9956], ["Si", 0.5292, 0.2347, 0.9895], ["Si", 0.7369, 0.032, 0.9933], ["Si", 0.519, 0.7137, 0.9973], ["Si", 0.7307, 0.5148, 0.0093], ["N", 0.7196, 0.5154, 0.6009], ["N", 0.302, 0.3297, 0.8662], ["Al", 0.0756, 0.853, 0.8636], ["N", 0.4903, 0.9637, 0.8236], ["Al", 0.9121, 0.5774, 0.784], ["N", 0.7405, 0.7602, 0.5429], ["N", 0.4358, 0.5009, 0.6437], ["N", 0.9832, 0.2549, 0.9514], ["N", 0.1307, 0.6175, 0.4265], ["N", 0.5503, 0.1281, 0.6781], ["N", 0.0432, 0.6343, 0.5125], ["N", 0.5662, 0.7418, 0.6172], ["Al", 0.7922, 0.6794, 0.8794], ["Al", 0.6911, 0.8334, 0.5919], ["Al", 0.6397, 0.9999, 0.7023], ["N", 0.8791, 0.5211, 0.6747], ["N", 0.7912, 0.9473, 0.9538], ["N", 0.4888, 0.7843, 0.5006], ["Al", 0.6975, 0.3457, 0.6067], ["N", 0.162, 0.4915, 0.6722], ["Al", 0.0943, 0.623, 0.933], ["Al", 0.2048, 0.1854, 0.8567], ["Al", 0.2157, 0.962, 0.5693], ["Al", 0.9042, 0.8641, 0.6591], ["Al", 0.9999, 0.3292, 0.8237], ["N", 0.2618, 0.4142, 0.5894], ["N", 0.3124, 0.539, 0.5012], ["N", 0.9597, 0.9381, 0.8297], ["Al", 0.6807, 0.7542, 0.6647], ["N", 0.1515, 0.0979, 0.9785], ["N", 0.9959, 0.4096, 0.4518], ["Al", 0.2635, 0.7228, 0.8426], ["Al", 0.8813, 0.7219, 0.5057], ["N", 0.2518, 0.9968, 0.5152], ["N", 0.9603, 0.8831, 0.5043], ["Al", 0.1854, 0.0192, 0.9287], ["Al", 0.5801, 0.1223, 0.4791], ["N", 0.7585, 0.0782, 0.8718], ["Al", 0.8301, 0.9487, 0.7421], ["N", 0.3003, 0.927, 0.9569], ["Al", 0.8125, 0.4952, 0.9244], ["N", 0.2958, 0.2297, 0.6567], ["Al", 0.2589, 0.0654, 0.6399], ["Al", 0.9619, 0.9254, 0.5569], ["Al", 0.5403, 0.7964, 0.8475], ["Al", 0.0893, 0.6732, 0.566], ["N", 0.0548, 0.4404, 0.8622], ["N", 0.4676, 0.2456, 0.5044], ["N", 0.9303, 0.618, 0.9141], ["Al", 0.0083, 0.6009, 0.8651], ["Al", 0.4431, 0.6003, 0.6924], ["N", 0.7556, 0.2707, 0.6513], ["N", 0.7636, 0.879, 0.6929], ["N", 0.7055, 0.019, 0.5016], ["N", 0.6548, 0.0031, 0.5951], ["N", 0.5359, 0.9915, 0.9085], ["N", 0.2634, 0.0052, 0.6942], ["Al", 0.6002, 0.1334, 0.6254], ["Al", 0.358, 0.3779, 0.4789], ["Al", 0.5743, 0.5835, 0.9314], ["N", 0.5475, 0.2257, 0.8701], ["N", 0.3885, 0.2422, 0.7445], ["Al", 0.8662, 0.5929, 0.6216], ["N", 0.6121, 0.6467, 0.7009], ["Al", 0.3734, 0.8773, 0.7009], ["N", 0.2162, 0.1011, 0.8062], ["Al", 0.3671, 0.8851, 0.4841], ["N", 0.3859, 0.5262, 0.7405], ["N", 0.1112, 0.6516, 0.9861], ["Al", 0.6624, 0.7094, 0.7553], ["N", 0.0285, 0.198, 0.8596], ["N", 0.0083, 0.5552, 0.5934], ["N", 0.7736, 0.1066, 0.7242], ["N", 0.0864, 0.8424, 0.5806], ["Al", 0.2667, 0.542, 0.633], ["N", 0.4655, 0.7205, 0.9482], ["N", 0.0607, 0.7801, 0.6735], ["Al", 0.9624, 0.4775, 0.5028], ["N", 0.3834, 0.3895, 0.4245], ["Al", 0.3185, 0.9851, 0.8344], ["N", 0.2681, 0.6693, 0.5931], ["N", 0.5309, 0.2776, 0.6005], ["N", 0.6917, 0.5665, 0.8961], ["Al", 0.3869, 0.3393, 0.6231], ["N", 0.522, 0.5273, 0.5497], ["Al", 0.4794, 0.3801, 0.8566], ["Al", 0.3334, 0.1315, 0.4897], ["N", 0.0068, 0.9882, 0.7432], ["Al", 0.0407, 0.5994, 0.6912], ["Al", 0.823, 0.8385, 0.823], ["Al", 0.3572, 0.6318, 0.9137], ["N", 0.7093, 0.824, 0.8673], ["N", 0.7314, 0.2642, 0.555], ["N", 0.805, 0.4349, 0.975], ["Al", 0.8151, 0.2794, 0.9588], ["Al", 0.8629, 0.9918, 0.4754], ["Al", 0.731, 0.5211, 0.708], ["Al", 0.4402, 0.1386, 0.911], ["N", 0.7513, 0.7505, 0.4607], ["N", 0.994, 0.2916, 0.6138], ["N", 0.2351, 0.2515, 0.4636], ["Al", 0.483, 0.3785, 0.7507], ["N", 0.9871, 0.0261, 0.6616], ["N", 0.2422, 0.5138, 0.9433], ["Al", 0.9465, 0.8939, 0.9513], ["N", 0.2263, 0.8107, 0.4603], ["Al", 0.9326, 0.0562, 0.8686], ["Al", 0.6818, 0.2344, 0.7], ["N", 0.1423, 0.6971, 0.8826], ["N", 0.51, 0.9205, 0.7268], ["Al", 0.0632, 0.265, 0.4752], ["N", 0.011, 0.2825, 0.7026], ["Al", 0.3355, 0.535, 0.5581], ["O", 0.1569, 0.0911, 0.5977], ["Al", 0.2109, 0.4423, 0.8389], ["Al", 0.4462, 0.58, 0.7922], ["Al", 0.9892, 0.3114, 0.9002], ["N", 0.8657, 0.9299, 0.4233], ["Al", 0.7024, 0.9499, 0.9078], ["N", 0.8209, 0.3373, 0.9013], ["N", 0.2907, 0.0714, 0.8863], ["Al", 0.7061, 0.5832, 0.5494], ["N", 0.4267, 0.2588, 0.9507], ["Al", 0.0866, 0.4035, 0.5824], ["Al", 0.4035, 0.7805, 0.6203], ["N", 0.0173, 0.0867, 0.458], ["N", 0.1517, 0.359, 0.7854], ["N", 0.2814, 0.5775, 0.8135], ["Al", 0.5555, 0.5691, 0.6096], ["N", 0.7311, 0.8631, 0.7769], ["Al", 0.6494, 0.8385, 0.5018], ["Al", 0.7371, 0.084, 0.5555], ["Al", 0.013, 0.3865, 0.7482], ["N", 0.804, 0.5429, 0.5056], ["N", 0.8859, 0.3881, 0.7883], ["Al", 0.1787, 0.6385, 0.4797], ["Al", 0.3439, 0.3848, 0.923], ["Al", 0.1137, 0.9396, 0.4833], ["N", 0.0216, 0.3343, 0.5288], ["Al", 0.0032, 0.1178, 0.6152], ["N", 0.6213, 0.1481, 0.4253], ["Al", 0.5835, 0.0623, 0.8557], ["Al", 0.1555, 0.325, 0.6716], ["N", 0.6221, 0.6007, 0.9858], ["Al", 0.1772, 0.7948, 0.6297], ["Al", 0.2199, 0.5265, 0.7616], ["N", 0.0339, 0.9558, 0.9077], ["N", 0.6467, 0.3753, 0.7288], ["Al", 0.0902, 0.9776, 0.7941], ["N", 0.3473, 0.7371, 0.6724], ["N", 0.4541, 0.4943, 0.901], ["N", 0.91, 0.0803, 0.5678], ["N", 0.199, 0.8653, 0.8222], ["Al", 0.7094, 0.4271, 0.7804], ["Al", 0.422, 0.8692, 0.9239], ["N", 0.4418, 0.0246, 0.4591], ["N", 0.5399, 0.4325, 0.8046], ["Al", 0.472, 0.6161, 0.4986], ["N", 0.5552, 0.5432, 0.4544], ["N", 0.816, 0.7604, 0.6257], ["Al", 0.906, 0.2552, 0.5597], ["Al", 0.71, 0.5875, 0.4637], ["Al", 0.5503, 0.895, 0.778], ["Al", 0.1003, 0.9403, 0.6983], ["Al", 0.7102, 0.2354, 0.8832], ["Al", 0.9052, 0.3513, 0.6594], ["N", 0.051, 0.5613, 0.7474], ["N", 0.3948, 0.7642, 0.8758], ["N", 0.5328, 0.7245, 0.7946], ["N", 0.3112, 0.9206, 0.6131], ["Al", 0.5567, 0.3169, 0.5467], ["N", 0.8994, 0.6754, 0.8303], ["Al", 0.9396, 0.1234, 0.7076], ["N", 0.7643, 0.5797, 0.76], ["Al", 0.2576, 0.228, 0.7752], ["Al", 0.3892, 0.1497, 0.6999], ["N", 0.6758, 0.1724, 0.9743]]}, "structure_after_r2scan": {"lattice_angstrom": [[10.88, 0.0, 0.0], [0.0, 10.88, 0.0], [0.0, 0.0, 33.327]], "sites_fractional": [["Si", 0.9795, 0.015, 0.4084], ["Si", 0.2716, 0.2764, 0.4104], ["Si", 0.0266, 0.4935, 0.4117], ["Si", 0.2073, 0.7358, 0.4107], ["Si", 0.5064, 0.0299, 0.4096], ["Si", 0.7061, 0.2268, 0.3949], ["Si", 0.4809, 0.4919, 0.4104], ["Si", 0.7799, 0.7915, 0.4117], ["Si", 0.1295, 0.3734, 0.366], ["Si", 0.3684, 0.1299, 0.3679], ["Si", 0.1159, 0.8861, 0.3694], ["Si", 0.3699, 0.6383, 0.3717], ["Si", 0.6176, 0.3948, 0.3655], ["Si", 0.8738, 0.1379, 0.3635], ["Si", 0.6194, 0.8769, 0.3718], ["Si", 0.8778, 0.6246, 0.374], ["Si", 0.0041, 0.2558, 0.3246], ["Si", 0.2488, 0.9996, 0.3272], ["Si", 0.998, 0.7498, 0.3285], ["Si", 0.255, 0.5049, 0.3276], ["Si", 0.499, 0.2498, 0.3266], ["Si", 0.7455, 0.9978, 0.3273], ["Si", 0.4993, 0.752, 0.3283], ["Si", 0.7568, 0.5081, 0.3273], ["Si", 0.125, 0.125, 0.2856], ["Si", 0.375, 0.375, 0.2856], ["Si", 0.125, 0.625, 0.2856], ["Si", 0.375, 0.875, 0.2856], ["Si", 0.625, 0.125, 0.2856], ["Si", 0.875, 0.375, 0.2856], ["Si", 0.625, 0.625, 0.2856], ["Si", 0.875, 0.875, 0.2856], ["Si", 0.0, 0.0, 0.2448], ["Si", 0.25, 0.25, 0.2448], ["Si", 0.0, 0.5, 0.2448], ["Si", 0.25, 0.75, 0.2448], ["Si", 0.5, 0.0, 0.2448], ["Si", 0.75, 0.25, 0.2448], ["Si", 0.5, 0.5, 0.2448], ["Si", 0.75, 0.75, 0.2448], ["Si", 0.125, 0.375, 0.204], ["Si", 0.375, 0.125, 0.204], ["Si", 0.125, 0.875, 0.204], ["Si", 0.375, 0.625, 0.204], ["Si", 0.625, 0.375, 0.204], ["Si", 0.875, 0.125, 0.204], ["Si", 0.625, 0.875, 0.204], ["Si", 0.875, 0.625, 0.204], ["Si", 0.0, 0.25, 0.1632], ["Si", 0.25, 0.0, 0.1632], ["Si", 0.0, 0.75, 0.1632], ["Si", 0.25, 0.5, 0.1632], ["Si", 0.5, 0.25, 0.1632], ["Si", 0.75, 0.0, 0.1632], ["Si", 0.5, 0.75, 0.1632], ["Si", 0.75, 0.5, 0.1632], ["Si", 0.125, 0.125, 0.1224], ["Si", 0.375, 0.375, 0.1224], ["Si", 0.125, 0.625, 0.1224], ["Si", 0.375, 0.875, 0.1224], ["Si", 0.625, 0.125, 0.1224], ["Si", 0.875, 0.375, 0.1224], ["Si", 0.625, 0.625, 0.1224], ["Si", 0.875, 0.875, 0.1224], ["Si", 0.0028, 0.9979, 0.0824], ["Si", 0.2588, 0.2475, 0.0782], ["Si", 0.0045, 0.4923, 0.0797], ["Si", 0.2562, 0.7439, 0.0831], ["Si", 0.5043, 0.9939, 0.0808], ["Si", 0.7551, 0.2438, 0.0795], ["Si", 0.4961, 0.4959, 0.0816], ["Si", 0.745, 0.7572, 0.0809], ["Si", 0.1298, 0.3648, 0.0348], ["Si", 0.3919, 0.1181, 0.0379], ["Si", 0.1354, 0.8738, 0.0457], ["Si", 0.3686, 0.6158, 0.0399], ["Si", 0.61, 0.36, 0.0422], ["Si", 0.8844, 0.1154, 0.0377], ["Si", 0.6196, 0.8748, 0.0344], ["Si", 0.8756, 0.631, 0.0447], ["Si", 0.0489, 0.1974, 0.993], ["Si", 0.2579, 0.9888, 0.0002], ["Si", 0.0131, 0.75, 0.0052], ["Si", 0.2157, 0.5303, 0.9949], ["Si", 0.5262, 0.2245, 0.9893], ["Si", 0.7348, 0.0221, 0.9932], ["Si", 0.5175, 0.7033, 0.9975], ["Si", 0.7336, 0.5072, 0.0094], ["N", 0.7173, 0.4979, 0.5993], ["N", 0.3003, 0.3157, 0.8654], ["Al", 0.0769, 0.8394, 0.8632], ["N", 0.4902, 0.9469, 0.8228], ["Al", 0.9096, 0.5591, 0.7831], ["N", 0.7393, 0.7449, 0.5419], ["N", 0.4333, 0.4824, 0.6425], ["N", 0.9826, 0.2418, 0.9502], ["N", 0.128, 0.6068, 0.4256], ["N", 0.548, 0.1098, 0.6766], ["N", 0.0394, 0.6189, 0.5115], ["N", 0.5632, 0.7241, 0.6165], ["Al", 0.7915, 0.6632, 0.8788], ["Al", 0.6876, 0.8155, 0.5906], ["Al", 0.6385, 0.9824, 0.701], ["N", 0.8779, 0.5028, 0.6734], ["N", 0.7921, 0.9404, 0.9532], ["N", 0.4864, 0.7708, 0.5009], ["Al", 0.6965, 0.3279, 0.6056], ["N", 0.1603, 0.4727, 0.6713], ["Al", 0.094, 0.6118, 0.9319], ["Al", 0.2033, 0.1709, 0.8558], ["Al", 0.2129, 0.9453, 0.5679], ["Al", 0.9018, 0.846, 0.6578], ["Al", 0.0003, 0.3134, 0.822], ["N", 0.259, 0.3964, 0.588], ["N", 0.3098, 0.5256, 0.5005], ["N", 0.9597, 0.9204, 0.829], ["Al", 0.6779, 0.7361, 0.6635], ["N", 0.1471, 0.0833, 0.9788], ["N", 0.9944, 0.3971, 0.451], ["Al", 0.2635, 0.7078, 0.8418], ["Al", 0.8788, 0.7071, 0.5037], ["N", 0.25, 0.9834, 0.5143], ["N", 0.9584, 0.8677, 0.5031], ["Al", 0.1869, 0.0077, 0.928], ["Al", 0.5778, 0.1083, 0.4781], ["N", 0.758, 0.0634, 0.8708], ["Al", 0.8279, 0.9305, 0.7406], ["N", 0.304, 0.9192, 0.9568], ["Al", 0.8121, 0.4816, 0.9248], ["N", 0.2941, 0.2114, 0.6554], ["Al", 0.2558, 0.0471, 0.6388], ["Al", 0.9553, 0.9038, 0.5559], ["Al", 0.54, 0.7801, 0.8469], ["Al", 0.0857, 0.6552, 0.5647], ["N", 0.0527, 0.4251, 0.8604], ["N", 0.4657, 0.2318, 0.5033], ["N", 0.931, 0.6003, 0.9133], ["Al", 0.0071, 0.5853, 0.864], ["Al", 0.4419, 0.5821, 0.6912], ["N", 0.7543, 0.2563, 0.6505], ["N", 0.7614, 0.8611, 0.6914], ["N", 0.7026, 0.0035, 0.5007], ["N", 0.6505, 0.9853, 0.5938], ["N", 0.5363, 0.9768, 0.9075], ["N", 0.2621, 0.9881, 0.6933], ["Al", 0.5937, 0.1144, 0.6236], ["Al", 0.3566, 0.3646, 0.478], ["Al", 0.5721, 0.5692, 0.932], ["N", 0.5467, 0.2097, 0.8695], ["N", 0.3848, 0.2261, 0.743], ["Al", 0.8636, 0.5748, 0.6203], ["N", 0.611, 0.628, 0.6998], ["Al", 0.3726, 0.86, 0.7], ["N", 0.2145, 0.0861, 0.8054], ["Al", 0.3654, 0.8714, 0.4835], ["N", 0.3838, 0.509, 0.7396], ["N", 0.1112, 0.6439, 0.9852], ["Al", 0.6612, 0.6909, 0.7542], ["N", 0.0264, 0.1838, 0.8584], ["N", 0.0064, 0.5371, 0.5926], ["N", 0.7711, 0.0884, 0.7227], ["N", 0.0833, 0.8245, 0.5792], ["Al", 0.2637, 0.5225, 0.6317], ["N", 0.4644, 0.7069, 0.9482], ["N", 0.0588, 0.7627, 0.6724], ["Al", 0.9589, 0.4622, 0.5017], ["N", 0.3795, 0.3816, 0.4239], ["Al", 0.3186, 0.9708, 0.8334], ["N", 0.2654, 0.6513, 0.5926], ["N", 0.5287, 0.26, 0.5992], ["N", 0.6906, 0.5545, 0.8976], ["Al", 0.3847, 0.3215, 0.6215], ["N", 0.5193, 0.5116, 0.5489], ["Al", 0.4782, 0.3642, 0.8558], ["Al", 0.3313, 0.118, 0.4884], ["N", 0.0048, 0.9711, 0.7421], ["Al", 0.0381, 0.5812, 0.69], ["Al", 0.8226, 0.8206, 0.8218], ["Al", 0.3578, 0.6172, 0.9132], ["N", 0.7094, 0.8081, 0.8665], ["N", 0.7291, 0.2466, 0.5541], ["N", 0.8068, 0.4225, 0.9761], ["Al", 0.8149, 0.2667, 0.9588], ["Al", 0.8607, 0.9781, 0.4747], ["Al", 0.7291, 0.5022, 0.7066], ["Al", 0.4403, 0.1236, 0.9101], ["N", 0.7486, 0.7388, 0.4601], ["N", 0.9886, 0.2728, 0.6116], ["N", 0.2336, 0.2388, 0.4627], ["Al", 0.4809, 0.3617, 0.7495], ["N", 0.9853, 0.008, 0.6603], ["N", 0.2419, 0.5034, 0.9428], ["Al", 0.9502, 0.8943, 0.9518], ["N", 0.2238, 0.797, 0.4604], ["Al", 0.9321, 0.0411, 0.8672], ["Al", 0.6795, 0.2168, 0.6983], ["N", 0.14, 0.6838, 0.8813], ["N", 0.5095, 0.9029, 0.7259], ["Al", 0.061, 0.2515, 0.4736], ["N", 0.0107, 0.2642, 0.7015], ["Al", 0.3325, 0.5186, 0.5569], ["O", 0.1542, 0.0733, 0.5968], ["Al", 0.2092, 0.4274, 0.8377], ["Al", 0.4445, 0.5631, 0.791], ["Al", 0.9856, 0.2979, 0.8989], ["N", 0.8648, 0.9179, 0.4226], ["Al", 0.7029, 0.9348, 0.9069], ["N", 0.8166, 0.323, 0.9017], ["N", 0.2911, 0.0576, 0.8853], ["Al", 0.7036, 0.5678, 0.5477], ["N", 0.425, 0.2453, 0.9498], ["Al", 0.0833, 0.3848, 0.5807], ["Al", 0.3995, 0.7614, 0.6197], ["N", 0.0147, 0.0742, 0.4579], ["N", 0.1505, 0.3438, 0.784], ["N", 0.2792, 0.5624, 0.8123], ["Al", 0.553, 0.5515, 0.6081], ["N", 0.7306, 0.8442, 0.7756], ["Al", 0.6473, 0.8241, 0.5007], ["Al", 0.7335, 0.0663, 0.5543], ["Al", 0.0111, 0.3701, 0.7467], ["N", 0.8012, 0.5294, 0.5038], ["N", 0.8845, 0.3705, 0.7868], ["Al", 0.1757, 0.6247, 0.4787], ["Al", 0.3416, 0.372, 0.9221], ["Al", 0.1113, 0.9266, 0.4821], ["N", 0.018, 0.3183, 0.5277], ["Al", 0.0006, 0.0994, 0.6136], ["N", 0.6197, 0.1386, 0.4249], ["Al", 0.5833, 0.0462, 0.8548], ["Al", 0.1573, 0.3067, 0.6721], ["N", 0.6205, 0.5889, 0.987], ["Al", 0.1724, 0.7776, 0.6279], ["Al", 0.218, 0.5087, 0.7605], ["N", 0.036, 0.9444, 0.9066], ["N", 0.6443, 0.357, 0.7277], ["Al", 0.0892, 0.9608, 0.7932], ["N", 0.3479, 0.7195, 0.6721], ["N", 0.4538, 0.4797, 0.9003], ["N", 0.9062, 0.0604, 0.5669], ["N", 0.1998, 0.8508, 0.8213], ["Al", 0.7075, 0.4089, 0.7788], ["Al", 0.4224, 0.8552, 0.9235], ["N", 0.4401, 0.011, 0.4582], ["N", 0.5382, 0.4152, 0.8034], ["Al", 0.469, 0.6032, 0.4978], ["N", 0.5532, 0.5323, 0.4543], ["N", 0.8134, 0.7424, 0.6244], ["Al", 0.9035, 0.2364, 0.5584], ["Al", 0.7103, 0.5737, 0.4607], ["Al", 0.5506, 0.8773, 0.7771], ["Al", 0.0982, 0.9228, 0.6971], ["Al", 0.7089, 0.2195, 0.8829], ["Al", 0.9051, 0.3336, 0.6578], ["N", 0.0488, 0.5447, 0.7463], ["N", 0.3945, 0.7484, 0.8754], ["N", 0.5321, 0.7073, 0.7938], ["N", 0.307, 0.9021, 0.6123], ["Al", 0.5552, 0.3007, 0.5454], ["N", 0.895, 0.6565, 0.8295], ["Al", 0.9371, 0.1055, 0.7061], ["N", 0.7628, 0.5609, 0.7586], ["Al", 0.2545, 0.2117, 0.7738], ["Al", 0.3871, 0.1329, 0.6985], ["N", 0.6727, 0.1629, 0.975]]}, "definitions": "The barrier for holes is the channel's valence edge less the insulator's, and that for electrons is the insulator's conduction edge less the channel's. By our own rule, the glass's valence edge passes over one filled level for every 20 anions, which in oxides usually puts it 0.2 to 0.7 eV under the highest, and with nitrogen can put it further. Its conduction edge passes over up to as many empty levels that are spread over fewer than ten atoms.", "run_times": ["r²SCAN and HSE06 on the channel's crystal in our DFT code (8 atoms): 26 s on 16 vCPUs (Intel Xeon).", "melt, quench and vibrations of the glass with PET-MAD, 6 runs (142 atoms): 3,089 to 3,964 s each on 4 vCPUs (AMD EPYC).", "r²SCAN relaxation of the glass in our DFT code, 6 runs (142 atoms): 77 to 174 s each on 16 vCPUs (AMD EPYC, Intel Xeon).", "levels of the glass in our DFT code, once with HSE06 and twice with dielectric-dependent PBE0, 6 runs (142 atoms): 147 to 551 s each on 16 vCPUs (AMD EPYC, Intel Xeon).", "melt and quench of the insulator on the channel with PET-MAD, 10 runs (265 atoms): 791 to 3,339 s each on 16 vCPUs (AMD EPYC, Intel Xeon).", "r²SCAN relaxation of the stack in our DFT code, 10 runs (265 atoms): 75 to 267 s each on 16 vCPUs (AMD EPYC, Intel Xeon)."]}